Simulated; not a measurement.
{"formula": "Ag3Sn", "space_group": "Pm-3m", "property": "relaxed structure and formation energy", "method": {"name": "r²SCAN", "program": "dft", "known_error": "On alloys and other crystals with few anions or none in our tests, it missed measured formation enthalpies by 0.05 eV per atom and volumes by 1.5% on average. Its competing phases and elements may have used one too. Put on one zero, their energies agreed within 0.13 meV per atom in nine of ten, but about one magnetic run in fifty ended in another state."}, "notes": ["A learned potential took the relaxation's first steps, and DFT finished it. No distortion of lower symmetry was looked for, except any that an order of spins or orbitals brings, so the crystal may be unstable against one.", "The values with spin–orbit coupling rest on a further run, with no atom moved. All the others leave it out.", "The hull is built from a list of measured and predicted phases of these elements, in the same method. Most of those were relaxed by a learned potential and then loosely by DFT, which in a few left the potential's cell as it was.", "In our tests the cohesive energies of 22 transition metals missed by 0.4 eV per atom on average, and a compound carries its elements' errors in proportion.", "The states at the Fermi level are averaged over about 0.1 eV.", "The formation energy is relative to fcc Ag and grey Sn.", "r²SCAN puts grey tin, the reference for Sn, about 0.1 eV per atom too far below white tin, the metal (against the real difference in Mehl et al., arXiv:2010.07168). So a metal's formation energy can be about 0.1 eV too high for each Sn atom, as our fit to measured intermetallics also finds, with a wide scatter. That changes its energy above the hull only where elemental Sn is a competing phase."], "values": {"formation_energy_eV_per_atom": 0.043, "energy_above_hull_meV_per_atom": 43, "cohesive_energy_eV_per_atom": 2.92, "band_gap_eV": 0.0, "states_at_fermi_level_per_eV_per_atom": 0.29, "unenhanced_sommerfeld_coefficient_mJ_per_K2_per_mol_of_atoms": 0.69, "density_g_per_cm3": 9.73, "volume_Å3_per_atom": 18.88, "magnetic_order": "none", "formation_energy_with_spin_orbit_eV_per_atom": 0.046, "band_gap_with_spin_orbit_eV": 0.0, "states_at_fermi_level_with_spin_orbit_per_eV_per_atom": 0.3, "dimensions_of_bonding": 3, "is_polar": false, "nearest_neighbours_Å": {"Ag–Ag": 2.99, "Ag–Sn": 2.99}, "neighbours": {"Ag": "8 Ag at 2.99 Å and 4 Sn at 2.99 Å [cuboctahedron]", "Sn": "12 Ag at 2.99 Å [cuboctahedron]"}, "lowest_mixture_of_other_formulas": [{"formula": "Ag", "share_of_atoms": 0.75}, {"formula": "Sn", "share_of_atoms": 0.25}], "energy_above_that_mixture_meV_per_atom": 43}, "measured": ["Measured on Ag3Sn (Pmmn): band gap 0 eV (a metal, no gap).", "Measured on Ag3Sn (Pmmn): density 9.83 g/cm³ (aged filings).", "Measured on Ag3Sn (ε, Pmmn): formation enthalpy -16.7 kJ/mol, or -0.0433 eV/atom (298 K, nominal composition Ag0.744Sn0.256, tin solution calorimetry).", "Measured on Ag3Sn (Pmmn): formation enthalpy -16.8 kJ/mol (298 K).", "Measured on Ag3Sn (Pmmn): formation enthalpy -18.76 kJ/mol (298.15 K, solid-state EMF at 327-427 K).", "Measured on Ag3Sn (Pmmn): volume 18.49 Å³/atom (diffraction)."], "structure": {"cell": {"a": 4.227}, "sites": [["Ag", "3c", 0, 0.5, 0.5], ["Sn", "1a", 0, 0, 0]], "relaxed_in": "r²SCAN", "before_relaxation": {"source": "a calculated one from the Alexandria database", "space_group": "Pm-3m", "cell": {"a": 4.267}, "sites": [["Ag", "3c", 0, 0.5, 0.5], ["Sn", "1a", 0, 0, 0]]}}, "notes_on_the_results": {"notes": ["Another structure of this formula, one built by analogy in space group Cmcm, lies 25 meV per atom below the crystal. That structure has a formation energy of 0.018 eV per atom and 18.9 Å³ per atom, and is listed with 32 atoms in its primitive cell. On its own mesh of k-points, that structure's gap is zero in r²SCAN.", "Another structure of this formula, a measured one (COD 9011118) in space group Pmmn, lies 23 meV per atom below the crystal.", "No lower state came from starting with parallel spins."]}, "run_times": {"relaxation_and_ground_state": ["The learned potential PET-MAD, first guess at the structure, which DFT may not use (4 atoms): 11 s on 4 vCPUs (AMD EPYC).", "r²SCAN single point, 4 runs (4 atoms): from 5 s (108 k-points, spin-polarised) to 8 s (500 k-points, spin-polarised, light settings) on 4 vCPUs (AMD EPYC), summing to 24 s.", "r²SCAN relaxation, 2 runs (4 atoms): 9 s (500 k-points, 4 steps) and 16 s (2,916 k-points, 5 steps) on 4 vCPUs (AMD EPYC).", "r²SCAN single point with band energies (4 atoms, 9×9×9 k-mesh, bands at 118 k-points): 8 s on 4 vCPUs (AMD EPYC).", "r²SCAN single point with density of states (4 atoms, 2,048 k-points): 8 s on 4 vCPUs (AMD EPYC).", "r²SCAN+SOC single point with density of states (4 atoms, 2,048 k-points): 10 s on 16 vCPUs (AMD EPYC).", "Together these used 7.7 vCPU-minutes."]}}